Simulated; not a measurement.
{"property": "formation energy and charge levels of a defect in a 2D semiconductor or insulator", "host": "monolayer WSe₂ (2H)", "formula": "WSe2", "defect": "an interstitial of Cr inside the layer", "symbol": "Cr_i", "series": ["Interstitials in monolayer WSe₂, with what is put in changing", "Monolayers with Cr as an interstitial, with the host changing"], "method": "Plane-wave PAW DFT in our DFT code, on a free-standing monolayer that repeats only in its plane, with no symmetry and no vibrations. r²SCAN+rVV10 made 119 rough relaxations in a cell of 48 sites at one k-point, from different sites, remade bonds, random moves and net spins, and from the lowest neutral shapes among 120 relaxations in the learned potential PET-MAD and in another. r²SCAN+rVV10 relaxed the lowest few at each charge in the main cell of 108 sites at Γ, and HSE06, which has no dispersion here, relaxed the lowest few of those, and each charge's shape at the next. r²SCAN+rVV10 also tried HSE06's lowest. rev-vdW-DF2 relaxed only r²SCAN+rVV10's lowest, or failing that HSE06's. Each of these three functionals has its own lattice, which is held. Forces were brought under 0.025 eV/Å. The charges from −2 to +2 were tried. The screened hybrid is a single point on HSE06's structure. It is r²SCAN with a share of exact exchange that follows the sheet's calculated screening, from 6% at short range to 100% at long range. Spin–orbit coupling is only in the values that name it, which are single points with any moment along the normal. Each listed charge's lowest state in the main cell was tested by our DFT code's search for lower electronic states. A charged cell is corrected to a lone defect by our own form of the dielectric-slab correction (after Komsa and others, Phys. Rev. X 4, 031044), with r²SCAN+rVV10's static polarisabilities and the far atoms' potentials. The large cell has 243 sites.", "lab_check_and_known_error": "This kind missed its lab check for levels, sites and ionisation energies, and passed it for the type of doping. The levels were measured by tunnelling in Mo and W dichalcogenides on substrates, while these sheets are free, and are themselves uncertain by 0.1 to 0.35 eV. With spin–orbit shifts added, HSE06's one-electron levels missed 21 measured depths by 0.30 eV on average (14% of the gap, against a mark of 10%), mostly by being shallower, and ordered 87% of clearly different pairs rightly. Its charge transition levels missed 12 by 0.29 eV (15%), the screened hybrid's by 0.27 (14%), and both ordered only 55% rightly. HSE06 had the measured type of doping in 24 of 26 cases, and the site, shape or spin in 10 of 14, some of them measured on thicker crystals, and two hosts' ionisation energies missed by 3% on average. Before doubtful measurements were set aside those were 25 of 29, 10 of 15 and, for three hosts, 6%. No formation energy was checked against a measurement. In r²SCAN+rVV10, and mostly in Mo and W dichalcogenides, a cell about twice as large moved formation energies and levels by 0.02 eV on average (under 1% of the mean energy or gap), though a shallow carrier's can move by 0.2. In that functional VASP repeated 49 formation energies to 0.02 eV on average (0.7% of their mean size), and 99 levels to under 0.01 eV (0.3% of the gap). In 59 cases from across this kind, a search with three times the starts found an HSE06 state that was over 0.1 eV lower (4% of a typical gap) at 10 of 195 charges, by up to 0.85 eV, though at none in a Mo or W dichalcogenide.", "definitions": "A defect counts as named while its guests stay near their sites and no other atom leaves its own by most of a bond. Other defects of the same atoms, such as swaps, weren't searched in full. Charge transition levels are thermodynamic, between the lowest shapes and spins found at each charge, and include the weakly screened energy of charging a sheet in vacuum. Of the band gaps, only the screened hybrid's and G₀W₀'s have that energy too, so a level just beyond another method's edge (a negative depth) can be inside a free sheet's gap. The screened hybrid's depths can be a few tenths of an eV too large, as its gap is mostly wider than G₀W₀'s and lacks spin–orbit coupling. A substrate or a dielectric would narrow the gap, and make donors and acceptors shallower. A carrier spreads over the cell if its mean weight on the outer half of the atoms is over 60% of that on all. A charge that is only such a carrier isn't counted, and a method that doesn't hold a charge has no value for its levels. A defect that is positive at mid-gap acts as a donor, and one that is negative as an acceptor, while a neutral one may still be a deep trap. There two charges are given where a level lies within 0.1 eV, and a neutral defect's spread carrier counts as given up. The screening length is 2π times the in-plane polarisability. One-electron levels are Kohn–Sham eigenvalues above that method's valence band, aligned by the far atoms with no charge correction. They're among the ten bands on either side of the last filled one, less those that spread over the cell. Without spin or spin–orbit coupling each holds two electrons. HSE06's solid reservoirs have r²SCAN+rVV10's cells, which are scaled to its own minimum unless they hold layers, chains or molecules. In a limit that is rich in one of the host's elements, the monolayer sets the other's, and no further compound is considered. A method in which the monolayer is unstable against its elements has no such limits. Heights count from the bent sheet, and nearest atoms are in Å from the defect's middle, with z along the normal. Moments are Hirshfeld's. A small v is a vacancy.", "notes": ["The functionals differ over magnetic metals, and HSE06 suits them least, so formation energies from metallic Cr are less sure, though the levels don't rest on that. In HSE06, r²SCAN+rVV10 and rev-vdW-DF2 that metal has 3.2, 2.4 and 0.7 μB, and a cohesion of 2.8, 3.7 and 4.3 eV an atom.", "In HSE06 and r²SCAN+rVV10 neutral Cr_i is metastable, since the same atoms are lower as another defect, which is described at the end. No barrier between them was calculated, and no other neutral value is of that form.", "In HSE06 the level to the charge -2 lies well inside the conduction band, and isn't listed."], "host_values": {"lattice_constants_Å": {"HSE06": [3.287], "r²SCAN+rVV10": [3.299], "rev-vdW-DF2": [3.304]}, "bonds_in_HSE06_Å": {"W–Se": [2.52]}, "band_gap_eV": {"HSE06": 2.08, "screened hybrid": 2.58, "r²SCAN+rVV10": 1.7, "rev-vdW-DF2": 1.6, "r²SCAN+rVV10 with spin–orbit coupling": 1.41, "G₀W₀ from r²SCAN, on HSE06's structure": 2.35}, "valence_band_from_the_vacuum_eV": {"HSE06": -5.47, "screened hybrid": -5.77, "r²SCAN+rVV10": -5.34, "rev-vdW-DF2": -5.31, "r²SCAN+rVV10 with spin–orbit coupling": -5.09}, "static_screening_length_in_r²SCAN+rVV10_Å": 44.1, "formation_energy_eV_per_formula_unit": {"HSE06": -1.94, "r²SCAN+rVV10": -1.62, "rev-vdW-DF2": -1.48}}, "formation_energy_when_neutral_eV": {"caution": "Some of these results are doubtful; see the notes after them.", "from bcc Cr": {"HSE06": 4.49, "r²SCAN+rVV10": 4.09, "rev-vdW-DF2": 3.91, "r²SCAN+rVV10 in the large cell": 4.03}, "notes_on_the_results": {"caution": ["At the charge 0 the same atoms were 2.1 eV lower as another defect, in HSE06, which isn't counted."]}}, "energy_released_as_the_free_neutral_atom_joins_the_sheet_eV": {"r²SCAN+rVV10 in the large cell": -0.28}, "charge_with_the_Fermi_level_at_mid_gap": {"HSE06": "0", "screened hybrid": "0", "r²SCAN+rVV10": "0", "rev-vdW-DF2": "0"}, "charges_stable_within_the_gap": {"HSE06": [1, 0, -1], "screened hybrid": [2, 1, 0, -1]}, "charge_transition_levels": [{"transition": "(+2/+1)", "caution": "Some of these results are doubtful; see the notes after them.", "from_the_vacuum_eV": {"HSE06": -5.66, "screened hybrid": -5.6, "r²SCAN+rVV10": -5.58, "rev-vdW-DF2": -5.57, "r²SCAN+rVV10 with spin–orbit coupling": -5.55, "r²SCAN+rVV10 in the large cell": -5.61}, "above_the_valence_band_eV": {"HSE06": -0.18, "screened hybrid": 0.17, "r²SCAN+rVV10": -0.24, "rev-vdW-DF2": -0.25, "r²SCAN+rVV10 with spin–orbit coupling": -0.46, "r²SCAN+rVV10 in the large cell": -0.27}, "below_the_conduction_band_eV": {"HSE06": 2.26, "screened hybrid": 2.41, "r²SCAN+rVV10": 1.94, "rev-vdW-DF2": 1.85, "r²SCAN+rVV10 with spin–orbit coupling": 1.87, "r²SCAN+rVV10 in the large cell": 1.97}, "notes_on_the_results": {"caution": ["At the charge +1 the same atoms were 1.1 eV lower as another defect, in r²SCAN+rVV10's rough search, which isn't counted."]}}, {"transition": "(+1/0)", "caution": "Some of these results are doubtful; see the notes after them.", "from_the_vacuum_eV": {"HSE06": -4.72, "screened hybrid": -4.67, "r²SCAN+rVV10": -4.66, "rev-vdW-DF2": -4.66, "r²SCAN+rVV10 with spin–orbit coupling": -4.64, "r²SCAN+rVV10 in the large cell": -4.68}, "above_the_valence_band_eV": {"HSE06": 0.75, "screened hybrid": 1.1, "r²SCAN+rVV10": 0.68, "rev-vdW-DF2": 0.66, "r²SCAN+rVV10 with spin–orbit coupling": 0.45, "r²SCAN+rVV10 in the large cell": 0.66}, "below_the_conduction_band_eV": {"HSE06": 1.33, "screened hybrid": 1.48, "r²SCAN+rVV10": 1.02, "rev-vdW-DF2": 0.94, "r²SCAN+rVV10 with spin–orbit coupling": 0.96, "r²SCAN+rVV10 in the large cell": 1.04}, "notes_on_the_results": {"caution": ["At the charge +1 the same atoms were 1.1 eV lower as another defect, in r²SCAN+rVV10's rough search, which isn't counted. At the charge 0 the same atoms were 2.1 eV lower as another defect, in HSE06, which isn't counted."]}}, {"transition": "(0/-1)", "caution": "Some of these results are doubtful; see the notes after them.", "from_the_vacuum_eV": {"HSE06": -3.72, "screened hybrid": -3.66, "r²SCAN+rVV10": -3.7, "rev-vdW-DF2": -3.73, "r²SCAN+rVV10 with spin–orbit coupling": -3.69, "r²SCAN+rVV10 in the large cell": -3.72}, "above_the_valence_band_eV": {"HSE06": 1.75, "screened hybrid": 2.1, "r²SCAN+rVV10": 1.64, "rev-vdW-DF2": 1.59, "r²SCAN+rVV10 with spin–orbit coupling": 1.4, "r²SCAN+rVV10 in the large cell": 1.62}, "below_the_conduction_band_eV": {"HSE06": 0.33, "screened hybrid": 0.47, "r²SCAN+rVV10": 0.06, "rev-vdW-DF2": 0.01, "r²SCAN+rVV10 with spin–orbit coupling": 0.01, "r²SCAN+rVV10 in the large cell": 0.08}, "notes_on_the_results": {"caution": ["At the charge 0 the same atoms were 2.1 eV lower as another defect, in HSE06, which isn't counted."]}}], "agreement_of_the_methods": "HSE06, r²SCAN+rVV10 and rev-vdW-DF2 agree on the sign of the formation energy from the elements, and span 0.58 eV, or 13% of the largest. HSE06, screened hybrid, r²SCAN+rVV10 and rev-vdW-DF2 agree on its charge at mid-gap. From the vacuum, the 4 functionals' (+2/+1) levels span 0.09 eV, or 4% of HSE06's gap. From the vacuum, the 4 functionals' (+1/0) levels span 0.06 eV, or 3% of HSE06's gap. From the vacuum, the 4 functionals' (0/-1) levels span 0.07 eV, or 3% of HSE06's gap.", "states": [{"charge": 2, "method": "HSE06", "net_spin_μB": 0, "structure": "One Cr lies in the sheet's middle plane, in a hollow, with 3 W at 2.32 Å and 6 Se at 2.47 Å.", "Bader_charges_e": ["Cr +0.70"], "one_electron_levels_in_the_gap_eV": {"HSE06": ["1.08: empty, 51% on W, 31% on Se, 18% on Cr", "1.50 (×2): empty, 45% on W, 29% on Cr, 26% on Se", "1.81 (×2): empty, 70% on W, 25% on Se, 5% on Cr"], "r²SCAN+rVV10 with spin–orbit coupling": ["0.61 (×2): empty", "0.65 (×2): empty", "0.70 (×2): empty", "1.17 (×2): empty", "1.20 (×2): empty"]}, "charge_correction_eV": 2.97, "nearest_atoms": ["Cr 0.00 0.00 0.00", "W 0.00 2.32 0.00", "W 2.01 -1.16 0.00", "W -2.01 -1.16 0.00", "Se 0.00 -1.88 1.60", "Se 0.00 -1.88 -1.60", "Se 1.63 0.94 1.60", "Se 1.63 0.94 -1.60", "Se -1.63 0.94 1.60", "Se -1.63 0.94 -1.60", "W -3.33 1.92 0.00", "W 0.00 -3.85 0.00", "W 3.33 1.92 0.00"]}, {"charge": 1, "method": "HSE06", "net_spin_μB": 1, "structure": "One Cr lies in the sheet's middle plane, in a hollow, with 3 W at 2.32 Å and 6 Se at 2.48 (×4) and 2.53 (×2) Å.", "largest_moments_μB": ["Cr 1.45", "W -0.18", "W -0.14", "W -0.14"], "Bader_charges_e": ["Cr +0.72"], "one_electron_levels_in_the_gap_eV": {"HSE06": ["0.08: up, filled, 40% on Cr, 36% on Se, 24% on W", "1.25: up, empty, 54% on W, 32% on Se, 14% on Cr", "1.73: up, empty, 43% on W, 31% on Cr, 26% on Se", "1.91: up, empty, 73% on W, 24% on Se", "1.76: down, empty, 51% on W, 31% on Se, 18% on Cr", "1.99: down, empty, 55% on W, 28% on Se, 17% on Cr"], "r²SCAN+rVV10 with spin–orbit coupling": ["0.45: filled", "0.84: empty", "0.89: empty", "0.95: empty", "1.11: empty", "1.28 (×2): empty", "1.32: empty", "1.35: empty"]}, "charge_correction_eV": 0.75, "nearest_atoms": ["Cr 0.00 0.00 0.00", "W -2.00 -1.15 0.00", "W 2.04 -1.12 0.00", "W 0.05 2.32 0.00", "Se 0.02 -1.88 -1.61", "Se 0.02 -1.88 1.61", "Se -1.62 0.96 -1.61", "Se -1.62 0.95 1.61", "Se 1.70 0.98 1.59", "Se 1.70 0.98 -1.60", "W 0.03 -3.83 0.00", "W -3.30 1.94 0.00"]}, {"charge": 0, "method": "HSE06", "net_spin_μB": 2, "structure": "One Cr lies in the sheet's middle plane, in a hollow, with 3 W at 2.31 and 2.33 (×2) Å and 6 Se at 2.48 (×4) and 2.53 (×2) Å.", "largest_moments_μB": ["Cr 1.61", "W -0.11", "W 0.09", "W 0.06", "W 0.06"], "Bader_charges_e": ["Cr +0.73"], "one_electron_levels_in_the_gap_eV": {"HSE06": ["0.33: up, filled, 41% on Cr, 34% on Se, 24% on W", "0.92: up, filled, 56% on W, 32% on Se, 12% on Cr", "1.96 (×2): up, empty, 59% on W, 24% on Se, 16% on Cr", "2.01: down, empty, 58% on W, 32% on Se, 10% on Cr"], "r²SCAN+rVV10 with spin–orbit coupling": ["0.66: filled", "0.76: filled", "1.12: empty", "1.25: empty", "1.34: empty"]}, "nearest_atoms": ["Cr 0.00 0.00 0.00", "W 0.00 2.31 0.00", "W -1.99 -1.21 0.00", "W 1.99 -1.21 0.00", "Se -1.63 0.93 1.61", "Se -1.63 0.93 -1.61", "Se 1.64 0.93 1.61", "Se 1.64 0.93 -1.60", "Se 0.00 -1.97 1.59", "Se 0.00 -1.97 -1.59", "W -3.33 1.89 0.00", "W 3.33 1.89 0.00", "W 0.00 -3.90 0.00"], "next_states_found": [{"higher_by_eV": {"HSE06": 0.22}, "net_spin_μB": 0, "structure": "One Cr lies in the sheet's middle plane, in a hollow, with 3 W at 2.33 Å and 6 Se at 2.47 Å."}]}, {"charge": -1, "method": "HSE06", "net_spin_μB": 3, "structure": "One Cr lies 0.47 Å from the sheet's middle plane, in a hollow, with 3 W at 2.35 Å and 6 Se at 2.39 (×3) and 2.73 (×3) Å.", "largest_moments_μB": ["Cr 2.51", "W -0.07", "W -0.07", "Se 0.07", "Se 0.07", "W -0.07", "Se 0.07"], "Bader_charges_e": ["Cr +0.72"], "one_electron_levels_in_the_gap_eV": {"HSE06": ["0.42 (×2): up, filled, 42% on Cr, 34% on Se, 24% on W", "0.99: up, filled, 52% on W, 33% on Se, 15% on Cr", "0.22: down, filled, 63% on W, 30% on Se, 7% on Cr"], "r²SCAN+rVV10 with spin–orbit coupling": ["0.98 (×2): filled", "1.02: filled"]}, "charge_correction_eV": 0.74, "nearest_atoms": ["Cr 0.00 0.00 -0.59", "W 0.00 2.31 -0.13", "W 2.00 -1.15 -0.13", "W -2.00 -1.15 -0.13", "Se 1.77 1.02 -1.82", "Se 0.00 -2.04 -1.82", "Se -1.77 1.02 -1.82", "Se 1.62 0.93 1.41", "Se 0.00 -1.87 1.41", "Se -1.62 0.93 1.41", "W 3.35 1.93 -0.08", "W -3.35 1.93 -0.08", "W 0.00 -3.86 -0.08"], "next_states_found": [{"higher_by_eV": {"HSE06": 0.08}, "net_spin_μB": 3, "structure": "One Cr lies in the sheet's middle plane, in a hollow, with 3 W at 2.33 Å and 6 Se at 2.50 Å."}, {"higher_by_eV": {"HSE06": 0.18}, "net_spin_μB": 1, "structure": "One W lies in the sheet's middle plane, in a hollow, with 1 Cr at 2.48 Å, 6 Se at 2.49 (×2), 2.56 (×2) and 2.66 (×2) Å and 4 W at 2.52, 2.54, 3.75 and 3.84 Å. One Cr lies 1.30 Å sideways from a site of W, with 6 Se at 2.40 (×2), 2.54 (×2) and 2.91 (×2) Å and 4 W at 2.48, 2.55, 2.59 and 3.59 Å. From it, that site's other neighbours are 2 Se at 3.73 Å. Its moments are opposed (a broken-symmetry state), so this isn't a true gap between multiplets."}]}], "lowest_neutral_shapes_of_the_search": [{"method": "r²SCAN+rVV10, roughly, in the small cell", "above_the_lowest_eV": 0.0, "net_spin_μB": 2, "structure": "One Cr lies in the sheet's middle plane, in a hollow, with 3 W at 2.33 Å and 6 Se at 2.48 (×4) and 2.50 (×2) Å. Of the host's atoms, these have drawn together: W–W from 3.30 to 2.91 Å (×2) and W–W from 3.30 to 2.92 Å (×2)."}, {"method": "r²SCAN+rVV10, roughly, in the small cell", "above_the_lowest_eV": 0.65, "net_spin_μB": 2, "structure": "One W lies 0.26 Å from the sheet's middle plane, in a hollow, with 1 Cr at 2.35 Å, 7 Se at 2.49 (×2), 2.62 (×2), 2.76 (×2) and 3.37 Å and 4 W at 2.52 (×2) and 3.71 (×2) Å. One Cr lies 0.70 Å along the normal and 0.63 Å sideways from a site of W, with 4 Se at 2.28, 2.35, 2.48 and 2.51 Å and 5 W at 2.35, 2.84, 2.87, 3.48 and 3.56 Å. From it, that site's other neighbours are 2 Se at 3.62 and 3.66 Å. The sheet bends by 0.2 Å across the cell."}, {"method": "r²SCAN+rVV10, roughly, in the small cell", "above_the_lowest_eV": 0.68, "net_spin_μB": 2, "structure": "One W lies in the sheet's middle plane, in a hollow, with 1 Cr at 2.39 Å, 6 Se at 2.49 (×2), 2.56 (×2) and 2.66 (×2) Å and 4 W at 2.50 (×2), 3.67 and 3.84 Å. One Cr lies 0.99 Å sideways from a site of W, with 4 Se at 2.33 (×2) and 2.55 (×2) Å and 4 W at 2.39, 2.58, 2.78 and 3.22 Å. From it, that site's other neighbours are 2 Se at 3.51 Å. Of the host's atoms, these have drawn together: W–W from 3.30 to 2.90 Å and W–W from 3.30 to 2.94 Å."}, {"method": "r²SCAN+rVV10, roughly, in the small cell", "above_the_lowest_eV": 0.69, "net_spin_μB": 0, "structure": "One W lies in the sheet's middle plane, in a hollow, with 6 Se at 2.49 (×2), 2.54 (×2) and 2.73 (×2) Å, 4 W at 2.54 (×2), 3.71 and 3.80 Å and 1 Cr at 2.58 Å. One Cr lies in the sheet's middle plane, in a hollow, with 6 Se at 2.40 (×2), 2.50 (×2) and 2.63 (×2) Å and 3 W at 2.42 (×2) and 2.58 Å. A site of W is empty, and around it Se–Se is 3.16, 3.31 (×2), 3.35, 3.39, 3.47 (×2) and 3.63 (×2) Å, against 3.30 and 3.33 Å in the perfect sheet."}], "the_same_neutral_atoms_as_another_defect": {"lower_by_eV": {"HSE06": 2.09, "r²SCAN+rVV10": 1.23}, "method": "HSE06", "net_spin_μB": 6, "structure": "One Cr lies 1.99 Å beyond the sheet's outer plane of atoms, in line with a site of W along the normal, with 3 Se at 2.75 Å."}, "run_times": ["r²SCAN+rVV10 single point in our DFT code (48 atoms): 18 s on 4 vCPUs (AMD EPYC).", "r²SCAN+rVV10 rough relaxations of the search, up to eight in turn, in our DFT code, 21 runs (49 atoms): 97 to 2,817 s each on 4 vCPUs (AMD EPYC, Intel Xeon).", "relaxations with a learned potential, and not DFT (49 atoms): 9 s on one shared H100.", "relaxations with the learned potential PET-MAD, and not DFT (49 atoms): 128 s on 16 vCPUs (AMD EPYC).", "r²SCAN+rVV10 single point in our DFT code, 7 runs (108 to 109 atoms): 36 to 137 s each on 16 vCPUs (AMD EPYC, Intel Xeon).", "r²SCAN+rVV10 relaxation in our DFT code, 15 runs (109 atoms): 85 to 378 s each on 16 vCPUs (AMD EPYC, Intel Xeon).", "HSE06 single point in our DFT code (108 atoms): 14 s on one H200.", "HSE06 relaxation in our DFT code, 14 runs (109 atoms): 12 to 53 s each on one H200.", "r²SCAN+rVV10 search for a lower electronic state in our DFT code, 7 runs (109 atoms): 329 to 2,240 s each on 16 vCPUs (AMD EPYC, Intel Xeon).", "HSE06 search for a lower electronic state in our DFT code, 6 runs (109 atoms): 42 to 75 s each on one H200.", "screened hybrid single point in our DFT code (108 atoms): 24 s on one H100.", "screened hybrid single point with a search for a lower electronic state in our DFT code, 5 runs (109 atoms): 37 to 150 s each on one H200.", "rev-vdW-DF2 single point in our DFT code (108 atoms): 27 s on 16 vCPUs (AMD EPYC).", "rev-vdW-DF2 relaxation with a search for a lower electronic state in our DFT code, 5 runs (109 atoms): 51 to 415 s each on 16 vCPUs (AMD EPYC, Intel Xeon).", "r²SCAN+rVV10 spin–orbit single point in our DFT code (108 atoms): 14 s on one H100.", "r²SCAN+rVV10 spin–orbit single point with a search for a lower electronic state in our DFT code, 5 runs (109 atoms): 22 to 55 s each on one H200.", "r²SCAN+rVV10 single point in our DFT code (243 atoms): 13 s on one H200.", "r²SCAN+rVV10 relaxation in our DFT code, 5 runs (244 atoms): 17 to 38 s each on one H200.", "HSE06 search for a lower electronic state in our DFT code (109 atoms): 269 s on one H100."]}